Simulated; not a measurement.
{"formula": "MgIn12Sn6", "space_group": "R-3", "property": "electric field gradients and quadrupole couplings", "method": {"name": "r²SCAN", "program": "dft", "known_error": "In our tests on 74 crystals, 83 quadrupole couplings of various elements lay typically 10% from the measured ones, and within 25% four times in five, though small ones can be far off."}, "notes": ["The gradients are for atoms at rest. Vzz is the tensor's principal value of largest size. A coupling is the size of eQVzz/h, for the isotope's tabulated quadrupole moment Q (Stone, IAEA, INDC(NDS)-0833, 2021). A site's number counts its element's sites in the structure's order.", "Spin–orbit coupling is left out, which can move the gradients at and beside In and Sn. In our tests it moved some heavy elements' by next to nothing, and Bi's in Bi₂Se₃ by over half.", "The remaining notes are on the crystal's structure and ground state.", "r²SCAN puts grey tin, the reference for Sn, about 0.1 eV per atom too far below white tin, the metal (against the real difference in Mehl et al., arXiv:2010.07168). So a metal's formation energy can be about 0.1 eV too high for each Sn atom, as our fit to measured intermetallics also finds, with a wide scatter. That changes its energy above the hull only where elemental Sn is a competing phase."], "caution": "Some of these results are doubtful; see the notes after them.", "values": {"sites": {"Mg": {"Vzz_1e21_V_per_m2": -0.7, "asymmetry": 0.0, "isotope": "25Mg", "quadrupole_coupling_size_MHz": 3.37, "highest_NQR_line_MHz": 1.01}, "In1": {"Vzz_1e21_V_per_m2": -4.85, "asymmetry": 0.81, "Vzz_axis": "towards a neighbouring In", "isotope": "115In", "quadrupole_coupling_size_MHz": 90.6, "highest_NQR_line_MHz": 14.3}, "In2": {"Vzz_1e21_V_per_m2": 3.59, "asymmetry": 0.86, "Vzz_axis": "at 75° to its shortest bond (to In)", "isotope": "115In", "quadrupole_coupling_size_MHz": 67.0, "highest_NQR_line_MHz": 10.5}, "Sn": {"Vzz_1e21_V_per_m2": 8.0, "asymmetry": 0.63}}}, "structure": {"cell": {"a": 14.716, "c": 8.31}, "sites": [["Mg", "3a", 0, 0, 0], ["In", "18f", 0.0413, 0.2417, 0.0273], ["In", "18f", 0.038, 0.4433, 0.1105], ["Sn", "18f", 0.0706, 0.1437, 0.7031]], "relaxed_in": "r²SCAN", "starting_structure": "a calculated one from the Alexandria database"}, "ground_state": {"method": "r²SCAN", "program": "dft", "energy_above_hull_meV_per_atom": 79, "magnetic_order": "none"}, "notes_on_the_results": {"notes": ["At In2, a coarser mesh of k-points changes the gradient by 8%.", "By Löwdin's projections, In1's p orbital along the axis of Vzz holds 0.67 electrons, and the two across it 0.56 each on average; In2's p orbital along the axis of Vzz holds 0.55 electrons, and the two across it 0.60 each on average. These counts move charge from anions to cations, so they compare only between sites with like neighbours, and to about 0.03 electron. In our tests an imbalance of under 0.2 electron followed the gradient poorly.", "At Mg and Sn, a coarser mesh of k-points may change the gradient by up to a quarter, or by 0.04 × 10²¹ V/m² where it is small.", "Where the asymmetry is near 1, Vzz's sign and axis say little.", "The remaining notes are on the crystal's structure and ground state.", "The crystal's relaxation moved far from the starting structure."]}, "run_times": {"this_property": ["r²SCAN single point with electric field gradients, 2 runs (19 atoms): 16 s (6×6×6 k-mesh) and 38 s (392 k-points) on 16 vCPUs (Intel Xeon).", "r²SCAN single point (19 atoms, 6×6×6 k-mesh): 35 s on 16 vCPUs (Intel Xeon).", "Together these used 24 vCPU-minutes."]}}